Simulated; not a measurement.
{"series": "Ir in place of Au at the dislocations of Au", "what_changes": "the dislocation", "about": "These values are gathered from the members' own records, and the series may have further members that aren't given here. A pair of members is compared in the methods that have both. The methods disagree on it if two put it in opposite orders, each by more than any stated margin, and it's otherwise too close to tell if one is within that margin. Signs are counted likewise. A percentage is null where the mean size is within the margin. Agreement between methods doesn't show that they're right.", "quantities": [{"quantity": "the binding energy at the best place found, in eV (positive for attraction)", "methods_and_checks": ["Plane-wave PAW DFT, on periodic arrays of dislocations 1 to 4 nm apart. PBEsol relaxed the structures, or RPBE those of Fe, Co and Ni, and the other methods are single points. This kind of calculation narrowly missed its check against measurements. r²SCAN gave 9 of 13 bindings within a factor of 1.5 (median error 18%), while H in Al, N in Fe, O in Ta and Ag in Al were 36 to 70% too weak. Differences between like cases had 13 of 16 signs right, but a median error of 53%, where 50% was allowed. That covers only the hosts Al, Fe, Ni, Cu, Ag, Ta and W."], "members": [{"member": "1/2⟨110⟩ 60° dislocation", "PBEsol": 0.04, "r²SCAN": 0.06, "RPBE": 0.07}, {"member": "1/2⟨110⟩ edge dislocation", "note": "Its record lists doubts.", "PBEsol": 0.01, "r²SCAN": 0.02, "RPBE": 0.02}], "agreement": {"margin": 0.03, "all methods": {"on_each_member's_sign": {"agree": 1, "disagree": 0, "too_close_to_tell": 1}, "on_each_pair's_order": {"agree": 0, "disagree": 0, "too_close_to_tell": 1}}, "r²SCAN against PBEsol": {"on_each_member's_sign": {"agree": 1, "disagree": 0, "too_close_to_tell": 1}, "on_each_pair's_order": {"agree": 0, "disagree": 0, "too_close_to_tell": 1}, "mean_difference": 0.015, "mean_absolute_difference_as_percent_of_the_mean_size": null, "mean_absolute_difference_in_changes_between_members_as_percent_of_their_mean_size": null}, "RPBE against PBEsol": {"on_each_member's_sign": {"agree": 1, "disagree": 0, "too_close_to_tell": 1}, "on_each_pair's_order": {"agree": 0, "disagree": 0, "too_close_to_tell": 1}, "mean_difference": 0.02, "mean_absolute_difference_as_percent_of_the_mean_size": null, "mean_absolute_difference_in_changes_between_members_as_percent_of_their_mean_size": null}}}]}